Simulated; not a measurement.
{"formula": "NbO(AsO4)", "space_group": "Pnma", "property": "spin–orbit splittings at the band edges", "method": {"name": "r²SCAN with spin–orbit coupling", "program": "dft", "known_error": "In our tests on 11 semiconductors with no atom heavier than tellurium, r²SCAN's split-off energies were typically 5% under the measured ones (in Carrier and Wei, arXiv:cond-mat/0403409), while its gaps are usually too narrow, and its spin splittings have had only one test against measurement (Sakano et al., arXiv:1205.3005)."}, "notes": ["The bands, and so the gap, were made self-consistent with spin–orbit coupling, with no atom moved.", "The crystal has an inversion, which with time reversal keeps every level twofold, so no band's spins are split.", "Coordinates of k are in the reciprocal axes of the conventional cell.", "The remaining notes are on the crystal's structure and ground state.", "The gap in r²SCAN is typically 20 to 30% too narrow, by our tests."], "structure": {"cell": {"a": 11.674, "b": 5.515, "c": 6.878}, "sites": [["Nb", "4c", 0.059, 0.25, 0.1605], ["As", "4c", 0.3462, 0.25, 0.9725], ["O", "4a", 0, 0, 0], ["O", "4c", 0.2049, 0.25, 0.0178], ["O", "4c", 0.4137, 0.25, 0.1874], ["O", "8d", 0.1223, 0.0003, 0.3482]], "relaxed_in": "r²SCAN", "starting_structure": "a calculated one from the Alexandria database"}, "values": {"r²SCAN_gap_without_the_coupling_eV": 2.96, "r²SCAN_gap_with_the_coupling_eV": 2.95, "valence_top_at": "zone-boundary point k = (0.5, 0, 0.5)", "conduction_bottom_at": "Γ", "valence_spin_splitting_meV": 0, "valence_spin_splitting_coefficient_α_eV_Å": 0, "conduction_spin_splitting_meV": 0, "conduction_spin_splitting_coefficient_α_eV_Å": 0}, "ground_state": {"method": "r²SCAN", "program": "dft", "energy_above_hull_meV_per_atom": 10, "magnetic_order": "none"}, "notes_on_the_results": {"notes": ["Without the coupling, neither edge is a threefold level that lies clear of the other bands, so no split-off energy is given.", "The remaining notes are on the crystal's structure and ground state.", "The crystal lies 10 meV per atom above another structure of this formula, one from OQMD in space group P4/n."]}, "run_times": {"this_property": ["r²SCAN+SOC single point with band energies (28 atoms, 24 k-points, with a search for the band edges over many further k-points): 24 s on 16 vCPUs (AMD EPYC)."]}}